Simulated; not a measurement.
{"formula": "WC", "space_group": "P-6m2", "property": "relaxed structure and ground state", "method": {"name": "r²SCAN-L", "program": "VASP 6.6.1", "in_general": "The crystal is relaxed with density functional theory in VASP, a plane-wave PAW code, using r²SCAN-L, a meta-GGA functional that takes the density's Laplacian in place of the orbitals' kinetic energy, with spin. DFT starts from a learned potential's guess (PET-MAD or PET-OMat) where that lies near the starting structure, and from the starting structure too where the guess goes far. A few collinear magnetic orders are tried wherever a moment survives, and the relaxation keeps the starting symmetry unless such an order lowers it. All this is at 0 K, for perfectly ordered crystals, without zero-point energy, spin–orbit coupling, a Hubbard U or long-range dispersion forces. VASP gives the energies, forces and stresses, and our own optimiser moves the atoms and the cell, with the stress corrected for the finite cutoff. With moments it converges badly in VASP at these settings. In our tests on 16 small magnets a tenth of its runs failed, and only four crystals had a result after four or more hours on 16 CPUs. Four elements that it doesn't take here converged in it to energies that seem too low by over 0.1 eV per atom, and a compound could do the same.", "caveats": ["In our tests this functional took one or more elements, which it isn't run on, to energies that seem too low by over 0.1 eV per atom. A compound could do the same."]}, "structure": {"cell": {"a": 2.922, "c": 2.847}, "sites": [["W", "1a", 0, 0, 0], ["C", "1d", "1/3", "2/3", 0.5]], "relaxed_in": "r²SCAN-L", "starting_structure": "a measured one from the Crystallography Open Database", "before_relaxation": {"space_group": "P-6m2", "cell": {"a": 2.906, "c": 2.838}, "sites": [["W", "1a", 0, 0, 0], ["C", "1d", "1/3", "2/3", 0.5]]}}, "values": {"volume_Å3_per_atom": 10.53, "density_g_per_cm3": 15.44, "formation_energy_eV_per_atom": -0.153, "band_gap_eV": 0.0, "magnetic_order": "none"}, "measured": ["Measured at 300 K: a = 2.906 Å and c = 2.838 Å (Litasov et al., Journal of Applied Physics, 2010; COD 1501516). The relaxed volume is 1.4% larger."], "notes_on_the_results": {"notes": ["Relaxed WC: space group P-6m2, 2 atoms in the primitive cell, 10.53 Å³ per atom, 15.44 g/cm³", "Neighbours: W has 6 C at 2.21 Å and 8 W (2 at 2.85 and 6 at 2.92 Å) [WC₆ trigonal prism]. C has 6 W at 2.21 Å.", "Formation energy: −0.153 eV per atom, from bcc W (space group Im-3m) and graphite (space group P6_3/mmc).", "Magnetism: no moments. No lower state came from starting with parallel spins.", "Band gap (r²SCAN-L): none, so it is a metal. Its electrons could fill whole bands, but these overlap the next by at least 1.24 eV. The density of states at the Fermi level, averaged over about 0.1 eV, is 0.14 per eV per atom."]}, "run_times": {"this_calculation": ["VASP, r²SCAN-L single point, 3 runs (2 atoms, light settings): from 36 s (7×7×7 k-mesh, spin-polarised) to 56 s (13×13×13 k-mesh, spin-polarised) on 4 vCPUs (AMD EPYC), summing to 2.2 min.", "The learned potential PET-OMat, finite-difference Hessian to precondition DFT's relaxation, 2 runs (2 atoms): 7 to 9 s each on 4 vCPUs (AMD EPYC).", "VASP, r²SCAN-L relaxation (2 atoms, 14×14×14 k-mesh, 3 steps): 82 s on 4 vCPUs (AMD EPYC).", "VASP, r²SCAN-L relaxation (2 atoms, 6,156 k-points, 3 steps): 2.3 min on 16 vCPUs (AMD EPYC).", "VASP, r²SCAN-L single point with band energies (2 atoms, 14×14×14 k-mesh, bands at 370 k-points): 84 s on 4 vCPUs (AMD EPYC).", "Together these used 58 vCPU-minutes."]}}